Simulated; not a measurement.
{"formula": "C7H3Cl2NO", "space_group": "P-1", "property": "band gap", "method": {"name": "HSE06, without phonons or spin–orbit coupling, but for the values that name the coupling", "program": "dft", "known_error": "In our tests on crystals of molecules or rare-gas atoms, HSE06's gap was 2 to 4.6 eV narrower than our G₀W₀'s and 3.8 narrower than one measured band gap, though 0.3 above one edge of absorption."}, "notes": ["HSE06's band edges were sought on its k-mesh, at points where the ground state's bands lie at or near their edges, and where its own levels pointed to a narrower gap. So a place that symmetry doesn't fix is usually taken from those bands, and is only rough.", "Coordinates of k are in the reciprocal axes of the conventional cell."], "values": {"band_gap_eV": 4.03, "gap_type": "indirect", "valence_top_at": "zone-boundary point k = (0.5, 0, 0)", "conduction_bottom_at": "Γ", "least_direct_gap_eV": 4.16, "least_direct_gap_at": "near k = (0.22, 0.04, −0.07)", "band_gap_with_spin_orbit_eV": 4.03}, "structure": {"cell": {"a": 7.139, "b": 8.918, "c": 12.017, "alpha": 78.49, "beta": 75, "gamma": 73.76}, "sites": [["C", "2i", 0.1144, 0.2554, 0.143], ["C", "2i", 0.1445, 0.4057, 0.1215], ["C", "2i", 0.1758, 0.0005, 0.0773], ["C", "2i", 0.1997, 0.1566, 0.0569], ["C", "2i", 0.235, 0.1707, 0.435], ["C", "2i", 0.2428, 0.0112, 0.4577], ["C", "2i", 0.2484, 0.4092, 0.4997], ["C", "2i", 0.2498, 0.2468, 0.5222], ["C", "2i", 0.2524, 0.465, 0.0142], ["C", "2i", 0.2636, 0.9233, 0.5667], ["C", "2i", 0.2745, 0.1623, 0.631], ["C", "2i", 0.2828, 0.0031, 0.6516], ["C", "2i", 0.3101, 0.2111, 0.9494], ["C", "2i", 0.3325, 0.3635, 0.9285], ["H", "2i", 0.0236, 0.2165, 0.225], ["H", "2i", 0.2218, 0.2351, 0.3499], ["H", "2i", 0.2173, 0.6761, 0.0508], ["H", "2i", 0.2572, 0.7193, 0.5316], ["H", "2i", 0.2909, 0.2207, 0.6974], ["H", "2i", 0.3763, 0.1345, 0.8829], ["O", "2i", 0.2672, 0.7713, 0.5945], ["O", "2i", 0.2815, 0.609, 0.9886], ["N", "2i", 0.16, 0.872, 0.0932], ["N", "2i", 0.2485, 0.5413, 0.4834], ["Cl", "2i", 0.0477, 0.5265, 0.229], ["Cl", "2i", 0.2351, 0.9128, 0.3496], ["Cl", "2i", 0.324, 0.8938, 0.7822], ["Cl", "2i", 0.4597, 0.4339, 0.7948]], "relaxed_in": "r²SCAN+rVV10", "starting_structure": "a measured one from the Crystallography Open Database"}, "ground_state": {"method": "r²SCAN+rVV10", "program": "dft", "energy_above_hull_meV_per_atom": 298, "band_gap_eV": 3.27, "magnetic_order": "none"}, "notes_on_the_results": {"notes": ["Spin–orbit coupling doesn't change the gap in r²SCAN on this structure, and so is taken not to change HSE06's.", "The remaining notes are on the crystal's structure and ground state.", "Its volume ends 5% smaller than in the measured structure from which it began. The calculation leaves out thermal and zero-point expansion."]}, "run_times": {"this_property": ["HSE06 single point with band energies (56 atoms, 12 k-points, bands at 7 k-points): 47 s on 32 vCPUs (Intel Xeon).", "r²SCAN single point, 2 runs (56 atoms): 17 s (18 k-points) and 52 s (72 k-points) on 16 vCPUs (Intel Xeon).", "r²SCAN single point with band energies, 3 runs (56 atoms, 18 k-points): from 21 s (bands at 15 k-points) to 54 s (bands at 95 k-points) on 16 vCPUs (Intel Xeon), summing to 1.7 min.", "r²SCAN+SOC single point with band energies (56 atoms, 18 k-points, with a search for the band edges over many further k-points): 49 s on 16 vCPUs (Intel Xeon).", "Together these used 84 vCPU-minutes.", "Of these, the runs added for a study of the band edges with spin–orbit coupling (methods run: r²SCAN, r²SCAN+SOC) used 59 vCPU-minutes.", "A calculation may also rest on runs that weren't added for it."]}}